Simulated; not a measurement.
{"formula": "TaFeRuAl", "space_group": "F-43m", "property": "elastic stiffness", "method": {"name": "r²SCAN, from the stresses under strains of about 1% with the atoms relaxed, at 0 K", "program": "dft", "known_error": "In our tests of r²SCAN on semiconductors and insulators without moments, the bulk modulus was typically 6% from the measured one (167 crystals), and the shear modulus 4%, mostly too high (57)."}, "notes": ["The constants are the independent ones, in Voigt's notation.", "The first three moduli are a polycrystal's, as Hill's means of Reuss's and Voigt's bounds, and they give the sound speeds and the Debye temperature. The hydrostatic bulk modulus is a single crystal's, in the limit of zero pressure. The minimum conductivity is Cahill's estimate of what vibrations alone would carry in the same solid fully disordered, at high temperature, and isn't the crystal's.", "An elastically stable crystal can still have unstable vibrations.", "The values leave out spin–orbit coupling.", "The remaining notes are on the crystal's structure and ground state.", "r²SCAN puts the magnetic metals Cr, Fe and Co too low in energy beside many of their compounds, so one that has been made can seem unstable, most of all where that element is among its competing phases.", "In an intermetallic compound, boride, carbide or silicide of a transition metal, the gap in r²SCAN can be too wide as well as too narrow."], "values": {"bulk_modulus_GPa": 247, "shear_modulus_GPa": 148, "young_modulus_GPa": 371, "poisson_ratio": 0.25, "elastically_stable": true, "elastic_constants_GPa": {"C11": 444, "C12": 148, "C44": 148}, "density_g_per_cm3": 11.1, "hydrostatic_bulk_modulus_GPa": 247, "bulk_modulus_bounds_GPa": [247, 247], "shear_modulus_bounds_GPa": [148, 148], "universal_anisotropy_index": 0.0, "bulk_over_shear_modulus": 1.66, "young_moduli_along_x_y_z_GPa": [371, 371, 371], "linear_compressibilities_along_x_y_z_per_TPa": [1.35, 1.35, 1.35], "longitudinal_sound_speed_km_per_s": 6.33, "transverse_sound_speed_km_per_s": 3.66, "mean_sound_speed_km_per_s": 4.06, "debye_temperature_K": 506, "minimum_lattice_thermal_conductivity_W_per_m_K": 1.3}, "structure": {"cell": {"a": 6.023}, "sites": [["Ta", "4a", 0, 0, 0], ["Fe", "4c", 0.25, 0.25, 0.25], ["Ru", "4d", 0.75, 0.75, 0.75], ["Al", "4b", 0.5, 0.5, 0.5]], "relaxed_in": "r²SCAN", "starting_structure": "a calculated one from the Open Quantum Materials Database"}, "ground_state": {"method": "r²SCAN", "program": "dft", "energy_above_hull_meV_per_atom": 31, "magnetic_order": "none"}, "run_times": {"this_property": ["r²SCAN relaxation in a fixed cell for the elastic constants, 2 runs (4 atoms, 1,024 k-points, 4 steps): 25 to 26 s each on 4 vCPUs (AMD EPYC)."]}}